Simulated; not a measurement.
{"formula": "MnScWO6", "space_group": "P4_2nm", "property": "electronic permittivity and Born charges", "method": {"name": "HSE06 perturbation theory, with the ions held, on the structure from r²SCAN+U (U = 1.7 eV on Mn and 3 eV on W), in its magnetic order and averaged over that order's domains", "program": "dft", "known_error": "In our tests of HSE06 on 15 magnetic insulators, beside four in which it gave no value or didn't finish, the electronic permittivity was typically 6% from the measured one, and no crystal's mean error was much over 10%, except in two compounds of Eu, whose values were 20 and 51% too high."}, "notes": ["The indices and the reflectance, at normal incidence, hold well below the gap and above the vibrations, and the polarisability is by Clausius and Mossotti's relation. A single permittivity is a mean over directions, and the single index and the reflectance follow from the mean electronic permittivity. The principal indices are listed lowest first, and the birefringence is their spread.", "Tensors have x along a and y in the plane of a and b, and a Born tensor is that of the atom at its site's listed position, with a row for each direction of the field. An element's sites are numbered in the structure's order.", "The values leave out spin–orbit coupling.", "The remaining notes are on the crystal's structure and ground state.", "In our tests on oxides, the gap in r²SCAN with a U missed measured ones by 0.5 eV on average, and was about as often too wide as too narrow.", "r²SCAN+U can choose the wrong magnetic order, or give one to a crystal that really has none."], "caution": "Some of these results are doubtful; see the notes after them.", "values": {"electronic_permittivity": 5.18, "refractive_index": 2.28, "principal_refractive_indices": [2.205, 2.205, 2.415], "birefringence": 0.211, "reflectance_below_the_gap": 0.152, "electronic_polarisability_Å3_per_formula_unit": 14.1, "electronic_permittivity_tensor": [[4.86, 0, 0], [0, 4.86, 0], [0, 0, 5.83]], "born_charges_e": [{"site": "Mn", "mean": 3.73, "tensor": [[3.39, -0.14, 0], [-0.14, 3.39, 0], [0, 0, 4.41]]}, {"site": "Sc", "mean": 4.23, "tensor": [[3.88, -0.66, 0], [-0.66, 3.88, 0], [0, 0, 4.92]]}, {"site": "W", "mean": 8.1, "tensor": [[7.74, -1.37, 0], [-1.37, 7.74, 0], [0, 0, 8.82]]}, {"site": "O1", "mean": -2.61, "tensor": [[-2.15, -0.87, -0.57], [-0.87, -2.15, -0.57], [-0.4, -0.4, -3.53]]}, {"site": "O2", "mean": -2.54, "tensor": [[-2.18, -0.89, 0.75], [-0.89, -2.18, 0.75], [0.7, 0.7, -3.26]]}, {"site": "O3", "mean": -2.87, "tensor": [[-3.17, -1.98, -0.2], [-1.98, -3.17, -0.2], [-0.14, -0.14, -2.29]]}]}, "structure": {"cell": {"a": 4.743, "c": 9.043}, "sites": [["Mn", "2a", 0, 0, 0], ["Sc", "2a", 0, 0, 0.3311], ["W", "2a", 0, 0, 0.6645], ["O", "4c", 0.1841, 0.1841, 0.834], ["O", "4c", 0.1902, 0.1902, 0.5172], ["O", "4c", 0.2065, 0.2065, 0.1619]], "relaxed_in": "r²SCAN+U (U = 1.7 eV on Mn and 3 eV on W)", "starting_structure": "a calculated one from the Alexandria database"}, "ground_state": {"method": "r²SCAN+U", "program": "dft", "energy_above_hull_meV_per_atom": 34, "magnetic_order": "antiferromagnetic"}, "notes_on_the_results": {"notes": ["Where the gap without exact exchange is narrow or closed, as it is here, HSE06's electronic permittivity can be far off.", "The structure's stability wasn't tested in HSE06. In r²SCAN+U a vibration at Γ is imaginary, at 127i cm⁻¹."]}, "run_times": {"this_property": ["HSE06 single point (36 atoms, 24 k-points, spin-polarised): 16 min on 16 vCPUs (Intel Xeon).", "HSE06 DFPT permittivity and Born charges with their ground state (36 atoms, 24 k-points, further k-points of its own for the field's response, spin-polarised): 31 min on 32 vCPUs (AMD EPYC).", "Together these used 21 vCPU-hours."]}}